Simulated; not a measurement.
{"formula": "Y6CuSb2", "space_group": "P-62m", "property": "orbital make-up of the electronic states", "method": {"name": "r²SCAN+rVV10, with Löwdin's projections of the states", "program": "our DFT code", "known_error": "In our tests on 61 crystals, our DFT code and VASP agreed within 0.05 eV on a centre and 1 point on a share nine times in ten, but another choice of orbitals often changes a share by 10 to 60% of itself, and typically moves a centre by 0.1 eV, or by 0.3 for an early metal's d and 0.7 for a metal's p."}, "notes": ["Our DFT code projects the states on free atoms' orbitals, made orthogonal by Löwdin's method, and our own script averages over energy, so counts and shares are approximate.", "A shell's centre is the mean energy of the middle 80% of its filled states, over all its element's atoms, and its marks are the means around their 10% and 90% points. Its count includes its share of the bonds, so a formally empty shell has one too.", "Energies are from the Fermi level, and states are counted down to −12 eV, or −17 for Y 4d, Sb 5s and Sb 5p. A shell may have gaps between its marks, so its centre is a mean and needn't be a level. Weight in a distant band can pull a mark far out, and the centre too.", "Densities of states are of both spins, and are converged to about 5%, except beside narrow peaks and in dips. Those at the Fermi level are averaged over about 0.1 eV, so beside a steep edge they take in its tail.", "The rest of the states lies in shells that aren't named, such as most elements' outer s, or in no orbital, as between the atoms. Most metals' empty p shells aren't projected on, so their neighbours' counts and shares take in part of that weight.", "The d shell of Y is wide enough to take in part of the neighbours' states, so its weight in the filled states and at the Fermi level can be too high.", "These states are calculated without spin–orbit coupling, which would split Sb 5p.", "The remaining notes are on the crystal's structure and ground state.", "r²SCAN+rVV10 can give a metal moments that are too large, or that the real one lacks, and can choose the wrong order."], "structure": {"cell": {"a": 8.262, "c": 4.138}, "sites": [["Y", "3f", 0.4084, 0, 0], ["Y", "3g", 0.7591, 0, 0.5], ["Cu", "1a", 0, 0, 0], ["Sb", "2d", "1/3", "2/3", 0.5]], "relaxed_in": "r²SCAN+rVV10", "starting_structure": "a calculated one from the Alexandria database"}, "values": {"filled_shells": {"Y 4d": {"electrons_per_atom": 2.1, "centre_eV": -1.75, "lower_mark_eV": -4.8, "upper_mark_eV": -0.3}, "Cu 3d": {"electrons_per_atom": 9.6, "centre_eV": -3.24, "lower_mark_eV": -3.5, "upper_mark_eV": -3.0}, "Sb 5s": {"electrons_per_atom": 1.5, "centre_eV": -9.95, "lower_mark_eV": -10.3, "upper_mark_eV": -8.7}, "Sb 5p": {"electrons_per_atom": 3.8, "centre_eV": -3.23, "lower_mark_eV": -4.4, "upper_mark_eV": -1.6}}, "states_at_the_fermi_level_per_eV_per_atom": 0.64, "mean_states_per_eV_per_atom_in_ranges_from_the_fermi_level": {"−1.5 to 0 eV": 0.72, "−0.3 to 0 eV": 0.53, "0 to 0.3 eV": 0.91, "0 to 1.5 eV": 0.84}, "shares_at_the_fermi_level_percent": {"Y 4d": 82, "Sb 5p": 4, "Cu 3d": 2, "the rest": 11}, "states_at_the_fermi_level_per_eV_per_atom_of_its_element": {"Y 4d": 0.79, "Cu 3d": 0.14, "Sb 5s": 0.014, "Sb 5p": 0.11}}, "ground_state": {"method": "r²SCAN+rVV10", "program": "our DFT code", "energy_above_hull_meV_per_atom": 0, "magnetic_order": "ferromagnetic"}, "notes_on_the_results": {"notes": ["Within 1.5 eV of the Fermi level the density of states, per eV and atom and averaged over about 0.1 eV, is highest (1.17) at +0.60 eV. Within 1.5 eV of the Fermi level it is lowest (0.48) at −0.30 eV."]}, "run_times": {"this_property": ["Our DFT code, r²SCAN+rVV10 single point with density of states (9 atoms, 225 k-points, 1,296-point k-mesh for the density of states, spin-polarised): 60 s on 16 vCPUs (AMD EPYC)."]}}